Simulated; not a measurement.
{"formula": "Ca3MgNb2O9", "space_group": "P2_1/c", "property": "refractive index and optical absorption", "method": {"name": "r²SCAN by independent particles, moved to HSE06's gap, without excitons, local fields, phonons or spin–orbit coupling", "program": "dft", "known_error": "In our tests on 54 crystals with direct gaps over 1.2 eV, it missed the refractive index measured below the gap by 3% on average, while Abbe numbers were about a quarter too high, and absorption near the edge was often only half the measured."}, "notes": ["The onsets share the error of HSE06's gap. In our tests on 35 oxides of early transition metals to which it gave over 4 eV, HSE06's gap was always wider than the measured one, mostly an edge of absorption, by 1.0 eV on average.", "The remaining notes are on the crystal's structure and ground state.", "In a wide-gap oxide of Ti, V, Nb, Ta, Mo or W, the gap in r²SCAN is typically 0 to 15% below the measured edge of absorption, by our tests."], "values": {"refractive_index_at_long_wavelengths": 2.05, "electronic_permittivity": 4.2, "refractive_index_at_589_nm": 2.1, "refractive_index_at_589_nm_by_polarisation": {"nearly perpendicular to the ab plane": 2.08, "at 4° from a": 2.11, "along b": 2.11}, "birefringence_at_long_wavelengths": 0.03, "birefringence_at_589_nm": 0.032, "abbe_number": 29, "onset_of_direct_absorption_at_1_per_μm_eV": 5.09, "onset_above_band_gap_eV": 0.09, "onset_of_direct_absorption_at_10_per_μm_eV": 5.26, "direct_absorption_at_589_nm_per_μm": 0, "efficiency_of_an_ideal_solar_cell_0.5_μm_thick_by_direct_absorption_percent": 0.0}, "structure": {"cell": {"a": 9.597, "b": 5.446, "c": 16.579, "beta": 124.36}, "sites": [["Ca", "4e", 0.0501, 0.0143, 0.3994], ["Ca", "4e", 0.2845, 0.5068, 0.7699], ["Ca", "4e", 0.3809, 0.0163, 0.069], ["Mg", "2a", 0, 0, 0], ["Mg", "2d", 0.5, 0, 0.5], ["Nb", "4e", 0.1759, 0.504, 0.3401], ["Nb", "4e", 0.3265, 0.5096, 0.1592], ["O", "4e", 0.0451, 0.7035, 0.7496], ["O", "4e", 0.1063, 0.5948, 0.4242], ["O", "4e", 0.1586, 0.1932, 0.5537], ["O", "4e", 0.1869, 0.7037, 0.6185], ["O", "4e", 0.2298, 0.0884, 0.7393], ["O", "4e", 0.2808, 0.2073, 0.4126], ["O", "4e", 0.3778, 0.6962, 0.4104], ["O", "4e", 0.4344, 0.5973, 0.0952], ["O", "4e", 0.4849, 0.2082, 0.2197]], "relaxed_in": "r²SCAN", "starting_structure": "a guess, made by putting other elements into another crystal's structure, and relaxing or resizing it with learned potentials"}, "ground_state": {"method": "r²SCAN", "program": "dft", "energy_above_hull_meV_per_atom": 0, "magnetic_order": "none"}, "notes_on_the_results": {"notes": ["Every transition is moved up by 1.04 eV, which makes the least direct gap 5.02 eV, as in HSE06. That is also its band gap, to within 0.02 eV.", "The transition across r²SCAN's least direct gap, at Γ, is weak: its Kane energy 2|p|²/m is 0.24 eV, as a mean over polarisations. The first transition at that point whose mean Kane energy is 1 eV or more lies 0.29 eV higher.", "The polarisations' onsets lie close together: their spread, from where one reaches 1 per μm to where all do, is 0.07 eV.", "Up to 12 eV, the mean ε₂, smoothed by 0.1 eV, has peaks of 7.2 at 6.5 eV and 5.9 at 10.2 eV."]}, "run_times": {"this_property": ["HSE06 single point with band energies (60 atoms, 8 k-points, bands at 6 k-points): 56 s on 32 vCPUs (AMD EPYC).", "r²SCAN single point with independent-particle optics (60 atoms, 24 k-points, 12-point k-mesh for the optics, 501 bands, k·p interpolation between the k-points): 1.9 min on 16 vCPUs (AMD EPYC).", "r²SCAN single point with independent-particle optics (60 atoms, 24 k-points, 1 k-point for the optics, 197 empty bands): 37 s on 16 vCPUs (AMD EPYC).", "Together these used 70 vCPU-minutes."]}}